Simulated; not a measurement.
{"formula": "K2ZrF6", "space_group": "C2/c", "property": "dielectric response", "method": {"name": "r²SCAN perturbation theory, at 0 K", "program": "dft", "known_error": "In our tests against measurements, in r²SCAN, electronic permittivities under 5, in transition metals' compounds, were typically 10% off (4 crystals), and static ones under 20 were 4% off (85, mostly measured at room temperature)."}, "notes": ["The indices and the reflectance, at normal incidence, hold well below the gap and above the vibrations, and the polarisability is by Clausius and Mossotti's relation. A single permittivity is a mean over directions, and the single index and the reflectance follow from the mean electronic permittivity. The principal indices are listed lowest first, and the birefringence is their spread.", "Tensors have x along a and y in the plane of a and b, and a Born tensor is that of the atom at its site's listed position, with a row for each direction of the field. An element's sites are numbered in the structure's order.", "The listed frequencies are harmonic, at Γ and transverse, with each degenerate set given once. Stability away from Γ wasn't calculated.", "The remaining notes are on the crystal's structure and ground state.", "The gap of a halide in r²SCAN is typically 25 to 35% too narrow, by our tests."], "structure": {"cell": {"a": 6.554, "b": 11.377, "c": 6.937, "beta": 90.96}, "sites": [["K", "8f", 0.0235, 0.157, 0.0031], ["Zr", "4e", 0, 0.4529, 0.25], ["F", "8f", 0.039, 0.4004, 0.9546], ["F", "8f", 0.1909, 0.307, 0.2796], ["F", "8f", 0.209, 0.015, 0.2851]], "relaxed_in": "r²SCAN", "starting_structure": "a measured one from the Crystallography Open Database"}, "values": {"static_permittivity": 8.06, "electronic_permittivity": 2.25, "ionic_permittivity": 5.81, "refractive_index": 1.5, "principal_refractive_indices": [1.488, 1.493, 1.519], "birefringence": 0.031, "reflectance_below_the_gap": 0.04, "electronic_polarisability_Å3_per_formula_unit": 9.08, "static_permittivity_tensor": [[8.26, 0, 1.89], [0, 6.04, 0], [1.89, 0, 9.88]], "electronic_permittivity_tensor": [[2.27, 0, -0.04], [0, 2.21, 0], [-0.04, 0, 2.26]], "born_charges_e": [{"site": "K", "mean": 1.22, "tensor": [[1.27, -0.04, -0.02], [-0.04, 1.24, 0.07], [-0.03, 0.04, 1.16]]}, {"site": "Zr", "mean": 4.45, "tensor": [[4.49, 0, -0.17], [0, 4.06, 0], [-0.16, 0, 4.81]]}, {"site": "F1", "mean": -1.17, "tensor": [[-0.66, 0.09, 0.03], [0.08, -1.05, 0.25], [0.04, 0.27, -1.81]]}, {"site": "F2", "mean": -1.13, "tensor": [[-1.17, 0.41, -0.06], [0.4, -1.36, 0.06], [-0.05, 0.06, -0.86]]}, {"site": "F3", "mean": -1.15, "tensor": [[-1.69, 0.38, 0.14], [0.34, -0.86, -0.05], [0.12, -0.02, -0.89]]}], "infrared_active_frequencies_cm-1": [74, 88, 103, 109, 128, 142, 168, 171, 187, 196, 198, 232, 285, 297, 310, 315, 330, 361, 364, 375, 396, 436, 447, 538], "permittivity_that_each_adds": [1.55, 0.0, 0.06, 0.06, 0.07, 0.63, 0.57, 0.11, 0.98, 0.0, 0.34, 0.06, 0.17, 0.12, 0.06, 0.0, 0.01, 0.03, 0.18, 0.06, 0.18, 0.17, 0.38, 0.0], "other_optical_frequencies_cm-1": [60, 80, 97, 125, 129, 143, 147, 148, 155, 159, 166, 194, 206, 236, 252, 259, 310, 321, 341, 360, 367, 383, 427, 431, 438, 449, 518], "highest_polar_longitudinal_frequency_cm-1": 565}, "measured": ["Measured: refractive index 1.465 (monoclinic).", "Measured: refractive index 1.466 (monoclinic, at 589 nm).", "Measured: refractive index 1.455 (monoclinic, at 589 nm)."], "ground_state": {"method": "r²SCAN", "program": "dft", "energy_above_hull_meV_per_atom": 0, "magnetic_order": "none"}, "notes_on_the_results": {"notes": ["Of the 5.81 that the ions add to the mean permittivity, 1.55 comes from the vibration at 74 cm⁻¹ (kinetic energy 63% F and 35% K), 0.98 from that at 187 cm⁻¹ (79% F and 16% Zr) and 0.63 from that at 142 cm⁻¹ (72% K, 17% F and 11% Zr). The polar vibrations' mean frequency, weighted by what each adds and taken over inverse squares, is 120 cm⁻¹.", "The lowest optical vibration's kinetic energy is 72% F, 17% K and 11% Zr, and the highest one's 100% F.", "The structure's symmetry forbids piezoelectricity."]}, "run_times": {"this_property": ["r²SCAN DFPT Γ-point phonons, permittivity and Born charges with their ground state (18 atoms, 36 k-points, further k-points of its own for the field's response): 32 s on 16 vCPUs (AMD EPYC)."]}}